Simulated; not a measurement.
{"formula": "Y6Pd2Si", "space_group": "P-62m", "property": "orbital make-up of the electronic states", "method": {"name": "r²SCAN, with Löwdin's projections of the states", "program": "our DFT code", "known_error": "In our tests on 61 crystals, our DFT code and VASP agreed within 0.05 eV on a centre and 1 point on a share nine times in ten, but another choice of orbitals often changes a share by 10 to 60% of itself, and typically moves a centre by 0.1 eV, or by 0.3 for an early metal's d and 0.7 for a metal's p."}, "notes": ["Our DFT code projects the states on free atoms' orbitals, made orthogonal by Löwdin's method, and our own script averages over energy, so counts and shares are approximate.", "A shell's centre is the mean energy of the middle 80% of its filled states, over all its element's atoms, and its marks are the means around their 10% and 90% points. Its count includes its share of the bonds, so a formally empty shell has one too.", "Energies are from the Fermi level, and states are counted down to −12 eV, or −17 for Y 4d and Si 3p. A shell may have gaps between its marks, so its centre is a mean and needn't be a level. Weight in a distant band can pull a mark far out, and the centre too.", "Densities of states are of both spins, and are converged to about 5%, except beside narrow peaks and in dips. Those at the Fermi level are averaged over about 0.1 eV, so beside a steep edge they take in its tail.", "The rest of the states lies in shells that aren't named, such as most elements' outer s, or in no orbital, as between the atoms. Most metals' empty p shells aren't projected on, so their neighbours' counts and shares take in part of that weight.", "The d shell of Y is wide enough to take in part of the neighbours' states, so its weight in the filled states and at the Fermi level can be too high.", "The remaining notes are on the crystal's structure and ground state.", "r²SCAN can give a metal moments that are too large, or that the real one lacks, and can choose the wrong order."], "structure": {"cell": {"a": 7.776, "c": 4.393}, "sites": [["Y", "3f", 0.2626, 0, 0], ["Y", "3g", 0.6024, 0, 0.5], ["Pd", "2c", "1/3", "2/3", 0], ["Si", "1b", 0, 0, 0.5]], "relaxed_in": "r²SCAN", "starting_structure": "a calculated one from the Open Quantum Materials Database"}, "values": {"filled_shells": {"Y 4d": {"electrons_per_atom": 2.0, "centre_eV": -1.58, "lower_mark_eV": -3.8, "upper_mark_eV": -0.2}, "Pd 4d": {"electrons_per_atom": 9.3, "centre_eV": -3.23, "lower_mark_eV": -3.6, "upper_mark_eV": -2.7}, "Si 3p": {"electrons_per_atom": 3.2, "centre_eV": -2.3, "lower_mark_eV": -3.6, "upper_mark_eV": -0.8}}, "states_at_the_fermi_level_per_eV_per_atom": 0.51, "mean_states_per_eV_per_atom_in_ranges_from_the_fermi_level": {"−1.5 to 0 eV": 0.71, "−0.3 to 0 eV": 0.85, "0 to 0.3 eV": 0.78, "0 to 1.5 eV": 1.04}, "shares_at_the_fermi_level_percent": {"Y 4d": 77, "Si 3p": 5, "Pd 4d": 4, "the rest": 15}, "states_at_the_fermi_level_per_eV_per_atom_of_its_element": {"Y 4d": 0.59, "Pd 4d": 0.089, "Si 3p": 0.22}}, "ground_state": {"method": "r²SCAN", "program": "our DFT code", "energy_above_hull_meV_per_atom": 98, "magnetic_order": "antiferromagnetic"}, "notes_on_the_results": {"notes": ["Within 1.5 eV of the Fermi level the density of states, per eV and atom and averaged over about 0.1 eV, is highest (1.42) at +0.80 eV. It stays above half of that from +0.12 to +1.33 eV. Within 1.5 eV of the Fermi level it is lowest (0.25) at the lower end of that range."]}, "run_times": {"this_property": ["Our DFT code, r²SCAN single point with density of states, 2 runs (18 atoms, 144 k-points, 800-point k-mesh for the density of states, spin-polarised): 62 s to 2.2 min each on 16 vCPUs."]}}